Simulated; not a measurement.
{"formula": "CuNiSbSe3", "space_group": "P2_12_12_1", "property": "spin–orbit splittings at the band edges", "method": {"name": "r²SCAN with spin–orbit coupling", "program": "dft", "known_error": "In our tests on 11 semiconductors with no atom heavier than tellurium, r²SCAN's split-off energies were typically 5% under the measured ones (in Carrier and Wei, arXiv:cond-mat/0403409), while its gaps are usually too narrow, and its spin splittings have had only one test against measurement (Sakano et al., arXiv:1205.3005)."}, "notes": ["The bands, and so the gap, were made self-consistent with spin–orbit coupling, with no atom moved.", "Coordinates of k are in the reciprocal axes of the conventional cell.", "The remaining notes are on the crystal's structure and ground state.", "r²SCAN puts Cu's and Ag's filled d levels too high, so such a compound's gap is typically 0.6 to 1.1 eV too narrow, and can close."], "caution": "The crystal's structure or ground state is in some doubt; see the notes after the results.", "structure": {"cell": {"a": 5.09, "b": 7.824, "c": 12.961}, "sites": [["Cu", "4a", 0.0239, 0.1174, 0.4394], ["Ni", "4a", 0.0153, 0.6352, 0.7471], ["Sb", "4a", 0.0622, 0.1308, 0.1382], ["Se", "4a", 0.2168, 0.1306, 0.9106], ["Se", "4a", 0.2202, 0.3796, 0.7024], ["Se", "4a", 0.2306, 0.6296, 0.9065]], "relaxed_in": "r²SCAN", "starting_structure": "a calculated one from the Open Quantum Materials Database"}, "values": {"r²SCAN_gap_without_the_coupling_eV": 0.36, "r²SCAN_gap_with_the_coupling_eV": 0.33, "valence_top_at": "near k = (0.4, 0.17, 0)", "conduction_bottom_at": "near k = (0.36, 0, 0)", "valence_spin_splitting_meV": 31, "conduction_spin_splitting_meV": 7}, "ground_state": {"method": "r²SCAN", "program": "dft", "energy_above_hull_meV_per_atom": 18, "magnetic_order": "none"}, "notes_on_the_results": {"notes": ["Without the coupling, neither edge is a threefold level that lies clear of the other bands, so no split-off energy is given.", "Spins at the valence edge: the band's two branches lie 31 meV apart. The edge lies 0.186 Å⁻¹ from the zone-boundary point k = (0.5, 0, 0), where time reversal makes them meet, and 190 meV higher than the band there. That is more than the splitting, so the edge has been moved by something else, and no linear coefficient describes it. Close to that point the band's branches part by 2αk, with α of 1.28 eV Å along [1 0 0] and next to nothing across it, which doesn't count as the edge's.", "Spins at the conduction edge: the band's two branches lie 6.8 meV apart. The edge lies 0.167 Å⁻¹ from the zone-boundary point k = (0.5, 0, 0), where time reversal makes them meet, and 215 meV lower than the band there. That is more than the splitting, so the edge has been moved by something else, and no linear coefficient describes it.", "The remaining notes are on the crystal's structure and ground state.", "The ground state's band edges weren't searched for again with spin–orbit coupling, so its gap with that may be too wide."]}, "run_times": {"this_property": ["r²SCAN+SOC single point with band energies (24 atoms, 36 k-points, with a search for the band edges over many further k-points): 2.4 min on 16 vCPUs (AMD EPYC)."]}}